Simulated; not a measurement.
{"formula": "C15H14N2O4", "space_group": "C2/c", "property": "effective masses", "method": {"name": "r²SCAN+rVV10 without spin–orbit coupling or phonons, as the bare bands' conductivity masses, averaged over each edge's carriers at 300 K", "program": "The DFT code and BoltzTraP2 26.3.1"}, "notes": ["A carrier's mass is the harmonic mean over directions.", "The distance to the next band is the least at one k-point, among the states within 0.1 eV of the edge.", "Values are capped at 50 mₑ. A heavier mass is only rough, and the interpolation's noise can make it far too light.", "Coordinates of k are in the reciprocal axes of the conventional cell.", "The remaining notes are on the crystal's structure and ground state.", "In a crystal of molecules, the gap in r²SCAN+rVV10 was typically 35 to 45% narrower than by G₀W₀ in our tests."], "values": {"electron_mass_mₑ": 5.1, "electron_masses_by_direction_mₑ": {"along b": 2.2, "at 16° from a": 11, "at 16° from the normal to the ab plane": 25}, "electron_density_of_states_mass_mₑ": 7.7, "effective_density_of_conduction_states_at_300_K_per_cm3": 5.4e+20, "conduction_bottom_at": "zone-boundary point k = (0, 0, 0.5)", "distance_to_the_next_conduction_band_eV": 0.0, "hole_mass_mₑ": 8.8, "hole_masses_by_direction_mₑ": {"along c": 3.3, "along b": 31, "normal to the bc plane": "over 50"}, "hole_density_of_states_mass_mₑ": 8.0, "effective_density_of_valence_states_at_300_K_per_cm3": 5.6e+20, "valence_top_at": "Γ", "distance_to_the_next_valence_band_eV": 0.0}, "structure": {"cell": {"a": 23.613, "b": 4.776, "c": 11.444, "beta": 99.91}, "sites": [["C", "4e", 0, 0.086, 0.25], ["C", "8f", 0.0161, 0.0833, 0.8617], ["C", "8f", 0.0846, 0.4158, 0.9456], ["C", "8f", 0.129, 0.381, 0.4241], ["C", "8f", 0.1469, 0.3503, 0.3148], ["C", "8f", 0.1528, 0.2047, 0.5168], ["C", "8f", 0.1881, 0.1502, 0.3039], ["C", "8f", 0.2098, 0.0124, 0.9023], ["H", "8f", 0.0194, 0.2144, 0.6205], ["H", "8f", 0.0295, 0.0524, 0.4378], ["H", "8f", 0.0355, 0.222, 0.2363], ["H", "8f", 0.1278, 0.4764, 0.2396], ["H", "8f", 0.1383, 0.2193, 0.6016], ["H", "8f", 0.2028, 0.1181, 0.2201], ["H", "8f", 0.2423, 0.1711, 0.8979], ["O", "8f", 0.0635, 0.2676, 0.8488], ["O", "8f", 0.0684, 0.3891, 0.0403], ["N", "8f", 0.1923, 0.0116, 0.5072]], "relaxed_in": "r²SCAN+rVV10", "starting_structure": "a measured one from the Crystallography Open Database"}, "ground_state": {"method": "r²SCAN+rVV10", "program": "dft", "energy_above_hull_meV_per_atom": 224, "magnetic_order": "none"}, "notes_on_the_results": {"notes": ["The conduction band comes within 0.02 eV of its bottom at Γ too.", "Two bands meet at the conduction bottom, to within 5 meV.", "Holes, whose edge lies at Γ: 3.27 mₑ along c, 30.7 along b and 340 normal to the bc plane, with a harmonic mean of 8.79. Their density-of-states mass, with all bands and valleys, is 7.95 mₑ. At the edge's own wavevector, the next band lies 0.20 eV lower. Among the states within 0.1 eV of the edge, that vertical distance falls to zero.", "The remaining notes are on the crystal's structure and ground state.", "Its volume ends 5% smaller than in the measured structure from which it began. The calculation leaves out thermal and zero-point expansion."], "on_the_method": {"known_error": "We have no test on crystals of molecules or on bands as narrow as its electrons' and holes', whose masses depend strongly on the functional, and whose real carriers often hop as small polarons."}}, "run_times": {"this_property": ["r²SCAN+rVV10 single point with band energies, 6 runs (70 atoms, 25 k-points): from 7 s (bands at 1 k-point) to 54 s (bands at 320 k-points) on 16 vCPUs (AMD EPYC), summing to 3.5 min.", "BoltzTraP2, band interpolation and Boltzmann transport (70 atoms, 8 bands, 411 irreducible k-points): 4 s on 4 vCPUs (AMD EPYC).", "Together these used 56 vCPU-minutes."]}}